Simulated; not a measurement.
{"formula": "CaZrS3", "space_group": "Pnma", "property": "dielectric response", "method": {"name": "r²SCAN perturbation theory, at 0 K", "program": "dft", "known_error": "In our tests against measurements, in r²SCAN, electronic permittivities over 5, in transition metals' compounds, were typically 16% too high (12 crystals), and static ones over 40 were from 6 to 130% too high, the largest worst (8, mostly measured at room temperature)."}, "notes": ["The indices and the reflectance, at normal incidence, hold well below the gap and above the vibrations, and the polarisability is by Clausius and Mossotti's relation. A single permittivity is a mean over directions, and the single index and the reflectance follow from the mean electronic permittivity. The principal indices are listed lowest first, and the birefringence is their spread.", "Tensors have x along a and y in the plane of a and b, and a Born tensor is that of the atom at its site's listed position, with a row for each direction of the field. An element's sites are numbered in the structure's order.", "The listed frequencies are harmonic, at Γ and transverse, with each degenerate set given once. Stability away from Γ wasn't calculated.", "The remaining notes are on the crystal's structure and ground state.", "The gap in r²SCAN is typically 20 to 30% too narrow, by our tests."], "caution": "Some of these results are doubtful; see the notes after them.", "values": {"static_permittivity": 45.6, "electronic_permittivity": 8.17, "ionic_permittivity": 37.4, "refractive_index": 2.86, "principal_refractive_indices": [2.795, 2.871, 2.91], "birefringence": 0.115, "reflectance_below_the_gap": 0.232, "electronic_polarisability_Å3_per_formula_unit": 18.7, "static_permittivity_tensor": [[46.0, 0, 0], [0, 45.2, 0], [0, 0, 45.6]], "electronic_permittivity_tensor": [[8.47, 0, 0], [0, 8.24, 0], [0, 0, 7.81]], "born_charges_e": [{"site": "Ca", "mean": 2.45, "tensor": [[2.5, 0, 0.23], [0, 2.44, 0], [0.11, 0, 2.42]]}, {"site": "Zr", "mean": 6.88, "tensor": [[7.29, -0.11, -0.87], [-0.4, 6.82, -1.05], [1.08, 1.44, 6.52]]}, {"site": "S1", "mean": -3.09, "tensor": [[-1.72, 0, -0.41], [0, -5.43, 0], [-0.06, 0, -2.12]]}, {"site": "S2", "mean": -3.12, "tensor": [[-4.04, 0.15, 1.83], [0.16, -1.91, 0], [1.7, -0.01, -3.41]]}], "infrared_active_frequencies_cm-1": [62, 85, 93, 93, 99, 110, 121, 141, 149, 157, 159, 179, 206, 208, 211, 224, 228, 253, 258, 261, 270, 272, 282, 283, 294], "permittivity_that_each_adds": [1.94, 5.73, 5.33, 0.73, 2.65, 2.81, 6.97, 0.05, 1.81, 0.58, 0.08, 0.84, 0.0, 1.89, 1.15, 0.69, 0.16, 1.08, 0.1, 0.02, 0.03, 0.83, 1.13, 0.27, 0.57], "other_optical_frequencies_cm-1": [40, 81, 90, 106, 116, 116, 120, 137, 139, 154, 157, 157, 161, 167, 176, 182, 201, 210, 234, 236, 237, 248, 254, 262, 268, 288, 297, 299, 306, 375, 391, 405], "highest_polar_longitudinal_frequency_cm-1": 397}, "structure": {"cell": {"a": 7.056, "b": 9.623, "c": 6.556}, "sites": [["Ca", "4c", 0.0921, 0.25, 0.4671], ["Zr", "4a", 0, 0, 0], ["S", "4c", 0.4648, 0.25, 0.6253], ["S", "8d", 0.1904, 0.5635, 0.683]], "relaxed_in": "r²SCAN", "starting_structure": "a calculated one from the Materials Project"}, "ground_state": {"method": "r²SCAN", "program": "dft", "energy_above_hull_meV_per_atom": 29, "magnetic_order": "none"}, "notes_on_the_results": {"notes": ["The k-mesh may be coarse for the vibrations. It wasn't refined further, since a small error in their forces would change the static permittivity by under 4%.", "Of the 37.4 that the ions add to the mean permittivity, 6.97 comes from the vibration at 121 cm⁻¹ (kinetic energy 65% S, 24% Zr and 11% Ca), 5.73 from that at 85 cm⁻¹ (60% Zr, 22% S and 18% Ca) and 5.33 from that at 93 cm⁻¹ (57% Zr, 29% S and 14% Ca). The lowest vibration that adds 0.1 or more is at 62 cm⁻¹ (86% Zr), and adds 1.94. The polar vibrations' mean frequency, weighted by what each adds and taken over inverse squares, is 107 cm⁻¹.", "The lowest optical vibration's kinetic energy is 57% Zr, 29% S and 14% Ca, and the highest one's 100% S.", "The structure's symmetry forbids piezoelectricity."]}, "run_times": {"this_property": ["r²SCAN DFPT Γ-point phonons, permittivity and Born charges with their ground state (20 atoms, 36 k-points, 210-point k-mesh for the density and further k-points of its own for the field's response): 2.6 min on 16 vCPUs (AMD EPYC)."]}}